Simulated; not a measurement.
{"formula": "AgZn3GaS5", "space_group": "P1", "property": "point defect", "of": {"defect": "Si on Ga's site", "site": ["Ga", "1a", 0.5057, 0.7268, 0.2027]}, "method": {"name": "HSE06 supercell at one k-point, with the atoms held where r²SCAN left them after a search in PBEsol, and corrected for its size", "program": "VASP 6.6.1, with our DFT code for the band gap and the permittivities, and pydefect 0.10.1 for the correction", "known_error": "Twenty donors' levels were 0.13 eV from measured ones on average, but the eight deeper than 0.1 eV were 0.3 off and the worst 1.2."}, "notes": ["Only the nearest neighbours are listed, so longer bonds may be left out.", "The remaining notes are on the crystal's structure and ground state.", "r²SCAN puts Cu's and Ag's filled d levels too high, so such a compound's gap is typically 0.6 to 1.1 eV too narrow, and can close."], "caution": "Some of these results are doubtful; see the notes after them.", "values": {"host_band_gap_eV": 2.85, "stable_charges": [1, 0], "transition_levels": [{"charges": "+1/0", "above_valence_band_eV": 2.82, "below_conduction_band_eV": 0.04, "kind": "shallow donor"}]}, "structure": {"cell": {"a": 6.339, "b": 6.667, "c": 10.193, "alpha": 70.97, "beta": 90, "gamma": 89.96}, "sites": [["Ag", "1a", 0, 0, 0], ["Ag", "1a", 0.4981, 0.1329, 0.4015], ["Zn", "1a", 0.0056, 0.7866, 0.407], ["Zn", "1a", 0.0064, 0.4077, 0.1982], ["Zn", "1a", 0.497, 0.3434, 0.9973], ["Zn", "1a", 0.5087, 0.9243, 0.8072], ["Zn", "1a", 0.512, 0.5241, 0.6027], ["Zn", "1a", 1.0029, 0.596, 0.8029], ["Ga", "1a", 0.0052, 0.1915, 0.6002], ["Ga", "1a", 0.5057, 0.7268, 0.2027], ["S", "1a", 0.1007, 0.1283, 0.4016], ["S", "1a", 0.1356, 0.5154, 0.6051], ["S", "1a", 0.1349, 0.3567, 1.0011], ["S", "1a", 0.1393, 0.9303, 0.784], ["S", "1a", 0.1457, 0.7206, 0.2161], ["S", "1a", 0.6025, 0.9985, 0.0085], ["S", "1a", 0.6338, 0.6, 0.7976], ["S", "1a", 0.6369, 0.7737, 0.4], ["S", "1a", 0.6377, 0.4181, 0.1877], ["S", "1a", 0.6456, 0.1926, 0.6179]], "relaxed_in": "r²SCAN", "starting_structure": "a calculated one from the Materials Project"}, "ground_state": {"method": "r²SCAN", "program": "our DFT code", "energy_above_hull_meV_per_atom": 13, "magnetic_order": "none"}, "notes_on_the_results": {"notes": ["Charges from +1 to −1 were calculated, in a supercell of 80 atoms whose images lie 12.0 Å apart. There, at one mean-value k-point, away from Γ, VASP relaxed 13 defect structures with PBEsol, and then, with r²SCAN, the best at each charge that the defect held. A relaxation stops, often at its first step in the second functional, once it is predicted to gain under 4 meV more in the first or 8 meV in the second, and that gain is counted. One that runs out of steps may have up to 50 meV left. The size correction (after Kumagai and Oba) uses a static permittivity of 8.5 to 8.9 by axis. Of two sites it is on the one that is lowest at a charge of +1, by 0.15 eV in PBEsol. Its other charges were started only there, and on another site its levels may differ.", "VASP then ran HSE06 on four of the defect's structures and on the perfect cell, with the atoms held. Those are the states that were stable in r²SCAN or might become so, and the hybrid hasn't tested any other charge. The valence-band top is the perfect cell's highest level, moved by r²SCAN's step from its k-point to the true top, and the gap of 2.9 eV is HSE06's by our DFT code.", "As the Fermi level rises through the gap, the defect's charge goes from +1 to 0. (+1/0) is shallow: no deeper state of its electron was found, and a hydrogen-like model with a calculated band mass of 0.2 free-electron masses binds it by roughly 0.037 eV. No negative state was found to be stable in the gap (though −1 misses by only 0.05 eV).", "Counting from the valence-band top, the study from r²SCAN's energies, in the same gap, has (+1/0) at 2.74 eV; (0/−1) at 2.80 eV. That study's energy at a charge of 0 isn't plain r²SCAN's, whose self-interaction tends to spread a carrier. The trapped electron's energy is taken from its orbital, as calculated in the same structure without that carrier. Not all of that study's levels are settled.", "At a charge of +1, it has 4 S at 2.15 Å, where Ga had 4 S at 2.28 Å.", "A shallow level's depth isn't the hybrid's own, since the model takes its mass and permittivity from the study in r²SCAN. HSE06 often makes so wide a gap too narrow, by a few tenths of an eV or, in the widest, by over 2 eV, so levels may lie further from one edge or both than is given, and one just inside the true gap may be missed."]}, "run_times": {"this_property": ["Our DFT code, r²SCAN single point (20 atoms, 24 k-points): 15 s on 4 vCPUs (AMD EPYC 9R45).", "Our DFT code, HSE06 single point (20 atoms, 24 k-points): 3.4 min on 16 vCPUs (AMD EPYC).", "Our DFT code, r²SCAN single point with band energies (20 atoms, 75 k-points, bands at 4 k-points): 51 s on 4 vCPUs (AMD EPYC 9R45).", "Our DFT code, r²SCAN DFPT Γ-point phonons, permittivity and Born charges with their ground state (20 atoms, 36 k-points, further k-points of its own for the field's response): 3.8 min on 16 vCPUs (AMD EPYC).", "pydefect, finite-size charge corrections, 17 runs: 2 to 4 s each on 4 vCPUs, summing to 38 s.", "Its runs, timed or not, include those on the perfect crystal, and the semilocal search for the defect's structures."]}}